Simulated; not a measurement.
{"property": "cleavage", "host": "PtGe", "host_structure": "MnP-type", "plane": "(1 0 1)", "series": ["The cleavage of MnP-type PtGe", "The cleavage of MnP-type crystals on (1 0 1)"], "definition": "The work of separation is the energy to part the crystal at a cut, per unit area, and so is the sum of the two new faces' energies. The rigid one moves the two sides apart with no atom relaxed, and the traction is its slope with the opening. The cut is the one with the lowest relaxed work that was found in the plane's own cell, and the lowest work also counts any wider cell that was searched. Griffith's toughness is the stress intensity at which a sharp mode-I crack on this plane releases the lowest work, by anisotropic elasticity in plane strain. It is given as a range over the directions of the crack's front. It leaves out lattice trapping and plastic flow, so a ductile metal's real toughness is far higher. The z axis is the plane's normal, so a slab's upper face is (1 0 1).", "method": "r²SCAN in VASP 6.6.1 (a patched build), on 32 atoms that are 16.8 Å thick, in a cell of 3.71 × 8.42 Å, with about 12.5 Å of vacuum once they're apart. The learned potential PET-MAD ranked 21 cuts of the plane's own cell, and searched the lowest for other forms, in 134 relaxations from shakes and bursts of heat. It searched 3 doubled cells likewise, for reconstructions and stepped cuts, in 1192 more. r²SCAN then relaxed the starts that are listed, and every value and structure here is DFT's. No atom was added or removed, and a reconstruction of a longer period would be missed. Proposed forms in which a layer peels off were left out, since in a metastable crystal they begin another phase. So were clean faces on which the search's heat or hard shakes had put an atom on another element's site, or sunk one metal below another, which takes diffusion. The slab's middle, with 8 of its atoms, was held as in the crystal. The rest was relaxed on 16 k-points, and the energy is on 48 k-points, with Methfessel–Paxton smearing of 0.2 eV and, where its faces differ, a dipole correction. A relaxation had that only if the slab has a gap and its two vacuum levels differ by over 1 eV. The closed cell has the same points in the plane, and its cut was opened by lengthening its third vector, with fewer points along that as it opens, which can move the curve's tail by up to 3% of the work. All values are from plane waves to 600 eV and the PAW datasets Pt_sv_GW and Ge_d_GW. Stresses were corrected for the basis's Pulay stress. Moments, parallel on each face, were tried on any d elements among the atoms that lose bonds. A magnetic state is given if it's over 4 meV lower, so where moments are just setting in, a traction can be too high by a few per cent of the peak. PBEsol, RPBE and r²SCAN+rVV10 repeated the key energies, and the traction at r²SCAN's peak, as single points on its structures, strained to their own lattices, but for r²SCAN+rVV10, which is on r²SCAN's. The other functionals had the starting moments of r²SCAN's magnetic states, and tried no others. Bader's charges are from critic2. Neighbours are listed out to 3.03 Å, or to 1.22 times the nearest one's distance if that is more, and gaps are those on the k-mesh. There is no spin–orbit coupling, zero-point motion or temperature.", "known_errors": "The main method missed its check against published measurements, most of them taken from abstracts or at second hand: Griffith's toughness was off by 64% (1.3 MPa√m) at the median of 12 measured planes of metallic crystals, and too low in 9, as plastic flow adds to the real one, and the order was right in 60% of the pairs whose measurements differ by over 30%. The plane of lowest toughness was one that is seen to cleave most readily in 36 of 47 crystals. In a sample of planes, a finer k-mesh or a thicker slab moved the work by under 1%, but by 3% where a face reconstructs deeply. Single points in a second code, our DFT code, on the same structures gave most works within 2%, and all within about 4%. With dispersion a slab still attracts its images: twice the vacuum raised such functionals' works by up to 0.013 J/m², which is 3% of a layered crystal's. A harder search of the wider cells was then added wherever a wider form competes, except in metallic elements, but such a plane may have a still lower one. The traction is that of the cut of the lowest rigid work, and on the learned potential another cut's peak is over 10% lower in 4% of planes.", "rigid_work_of_separation_J_per_m2": {"r2SCAN": 2.59, "PBEsol": 2.75, "RPBE": 1.896, "r2SCAN+rVV10": 3.17}, "relaxed_work_of_separation_J_per_m2": {"r2SCAN": 2.29, "PBEsol": 2.47, "RPBE": 1.659, "r2SCAN+rVV10": 2.87}, "agreement_on_the_lowest_work": "The methods span 1.21 J/m², or 52% of their mean size.", "peak_traction_GPa": {"r2SCAN": 21.0, "PBEsol": 21.6, "RPBE": 16.8, "r2SCAN+rVV10": 22.7}, "agreement_on_the_traction": "The methods span 5.9 GPa, or 29% of their mean size.", "opening_at_the_peak_r2SCAN_ang": 0.53, "Griffith_toughness_r2SCAN_MPa_sqrt_m": [0.67, 0.68], "stiffness_along_the_normal_r2SCAN_GPa": 268, "cut": {"bonds_broken_in_the_cell": "4 Pt–Ge of 2.53 Å, 2 Pt–Ge of 2.65 Å, 2 Pt–Pt of 2.97 Å", "outermost_atoms": "1 Ge on both faces", "gap_between_its_atomic_planes_ang": 0.84, "bonds_broken_per_nm2": 25.6, "rigid_work_per_broken_bond_r2SCAN_eV": 0.63}, "perfect_crystal_r2SCAN": {"space_group": "Pnma (62)", "conventional_cell_to_which_the_indices_refer": {"a_ang": 5.778, "b_ang": 3.712, "c_ang": 6.124}, "atoms": [{"element": "Ge", "neighbours_ang": "1 Pt at 2.484, 2 Pt at 2.527, 1 Pt at 2.648, 2 Pt at 2.683", "bader_charge_e": 0.64}, {"element": "Pt", "neighbours_ang": "1 Ge at 2.484, 2 Ge at 2.527, 1 Ge at 2.648, 2 Ge at 2.683, 2 Pt at 2.971, 2 Pt at 3.011", "bader_charge_e": -0.64}]}, "rigid_opening_r2SCAN": {"columns": ["opening_ang", "energy_J_per_m2", "traction_GPa"], "rows": ["0 | 0.0 | -0.11", "0.15 | 0.097 | 11.8", "0.3 | 0.326 | 18.1", "0.45 | 0.621 | 20.7", "0.53 | 0.788 | 21.0", "0.6 | 0.935 | 20.8", "0.8 | 1.332 | 18.4", "1.05 | 1.731 | 13.2", "1.4 | 2.074 | 7.13", "1.9 | 2.317 | 3.33", "2.6 | 2.476 | 1.29", "3.6 | 2.554 | 0.39", "apart | 2.586 | –"]}, "starts_on_the_coarser_mesh_r2SCAN": [{"start": "the rigid cut", "work_J_per_m2": 2.29, "ended": "as the one given"}, {"start": "the rigid cut", "cut": {"bonds_broken_in_the_cell": "2 Pt–Ge of 2.48 Å, 4 Pt–Ge of 2.68 Å, 2 Pt–Pt of 2.97 Å, 4 Pt–Pt of 3.01 Å", "outermost_atoms": "2 Pt on both faces", "gap_between_its_atomic_planes_ang": 1.6}, "work_J_per_m2": 2.43}, {"start": "a shake of the best", "work_J_per_m2": 2.29}], "relaxed_slab_r2SCAN": {"work_function_eV": 5.03, "outermost_atoms_of_either_face": [{"element": "Ge", "depth_ang": 0.0, "moved_outwards_ang": -0.09, "moved_sideways_ang": 0.1, "neighbours_ang": "1 Pt at 2.517, 3 Pt at 2.653", "bader_charge_e": 0.48}, {"element": "Ge", "depth_ang": 0.48, "moved_outwards_ang": 0.15, "moved_sideways_ang": 0.12, "neighbours_ang": "1 Pt at 2.512, 2 Pt at 2.563, 2 Pt at 2.779", "bader_charge_e": 0.55}, {"element": "Pt", "depth_ang": 0.81, "moved_outwards_ang": -0.03, "moved_sideways_ang": 0.09, "neighbours_ang": "1 Ge at 2.452, 2 Ge at 2.563, 2 Ge at 2.654, 1 Pt at 2.915", "bader_charge_e": -0.69}, {"element": "Pt", "depth_ang": 0.91, "moved_outwards_ang": -0.14, "moved_sideways_ang": 0.11, "neighbours_ang": "2 Ge at 2.485, 1 Ge at 2.512, 1 Ge at 2.651, 1 Pt at 2.945, 2 Pt at 3.002", "bader_charge_e": -0.54}, {"element": "Ge", "depth_ang": 2.4, "moved_outwards_ang": 0.14, "moved_sideways_ang": 0.05, "neighbours_ang": "2 Pt at 2.485, 1 Pt at 2.507, 2 Pt at 2.555, 1 Pt at 2.802", "bader_charge_e": 0.72}], "structure": {"cell_ang": [[3.712, 0.0, 0.0], [0.0, 8.42, 0.0], [0.0, 0.0, 28.5]], "atoms_ang": ["Ge -0.928 -5.208 6.343", "Ge -0.928 -1.756 6.828", "Pt -0.928 0.720 7.249", "Pt -2.784 -3.493 7.155", "Pt -0.928 3.186 8.860", "Pt -2.784 -1.073 8.780", "Ge -2.784 1.434 8.739", "Ge -2.784 4.887 9.607", "Ge -0.928 -1.304 10.444", "Ge -0.928 2.108 11.181", "Pt -0.928 4.613 11.353", "Pt -2.784 0.403 11.346", "Pt -0.928 7.058 12.937", "Pt -2.784 2.869 12.959", "Ge -2.784 5.350 13.084", "Ge -2.784 8.783 13.817", "Ge -0.928 2.623 14.656", "Ge -0.928 6.056 15.389", "Pt -0.928 8.538 15.513", "Pt -2.784 4.349 15.535", "Pt -0.928 11.003 17.127", "Pt -2.784 6.794 17.120", "Ge -2.784 9.298 17.292", "Ge -2.784 12.710 18.029", "Ge -0.928 6.519 18.865", "Ge -0.928 9.973 19.733", "Pt -0.928 12.480 19.692", "Pt -2.784 8.221 19.612", "Pt -0.928 14.900 21.317", "Pt -2.784 10.686 21.224", "Ge -2.784 13.163 21.644", "Ge -2.784 16.614 22.129"]}}, "run_times": ["r²SCAN relaxation of the crystal, in VASP (8 atoms): 1,732 s on 32 vCPUs (AMD EPYC).", "a search of cuts and their faces on the learned potential PET-MAD (32 atoms): 376 s on 16 vCPUs (Intel Xeon).", "r²SCAN relaxation of a slab, in VASP, 2 runs (32 atoms): 3,605 to 4,582 s each on 32 vCPUs (AMD EPYC, Intel Xeon).", "r²SCAN trial of moments, in VASP (32 atoms): 1,179 s on 32 vCPUs (AMD EPYC).", "r²SCAN relaxation of a slab, from a shake, in VASP (32 atoms): 2,906 s on 32 vCPUs (AMD EPYC).", "r²SCAN single point of a slab, in VASP, 4 runs (32 atoms): 647 to 4,488 s each on 32 vCPUs (AMD EPYC, Intel Xeon).", "r²SCAN single point of the closed cell, in VASP (32 atoms): 1,060 s on 32 vCPUs (AMD EPYC).", "r²SCAN single point of a partly opened cut, in VASP, 11 runs (32 atoms): 1,074 to 2,152 s each on 32 vCPUs (AMD EPYC, Intel Xeon).", "PBEsol relaxation of the crystal, in VASP (8 atoms): 300 s on 32 vCPUs (AMD EPYC).", "PBEsol single point of the closed cell, in VASP (32 atoms): 576 s on 32 vCPUs (AMD EPYC).", "PBEsol single point of a slab, in VASP, 2 runs (32 atoms): 710 to 901 s each on 32 vCPUs (AMD EPYC, Intel Xeon).", "PBEsol single point of a partly opened cut, in VASP (32 atoms): 639 s on 32 vCPUs (Intel Xeon).", "RPBE relaxation of the crystal, in VASP (8 atoms): 331 s on 32 vCPUs (AMD EPYC).", "RPBE single point of the closed cell, in VASP (32 atoms): 729 s on 32 vCPUs (AMD EPYC).", "RPBE single point of a slab, in VASP, 2 runs (32 atoms): 607 to 2,009 s each on 32 vCPUs (Intel Xeon).", "RPBE single point of a partly opened cut, in VASP (32 atoms): 691 s on 32 vCPUs (AMD EPYC).", "r²SCAN+rVV10 single point of the closed cell, in VASP (32 atoms): 1,195 s on 32 vCPUs (AMD EPYC).", "r²SCAN+rVV10 single point of a slab, in VASP, 2 runs (32 atoms): 1,084 to 2,038 s each on 32 vCPUs (AMD EPYC).", "r²SCAN+rVV10 single point of a partly opened cut, in VASP (32 atoms): 1,730 s on 32 vCPUs (AMD EPYC).", "a search of faces in a wider cell on the learned potential PET-MAD, 6 runs (64 atoms): 563 to 2,009 s each on 16 vCPUs (AMD EPYC, Intel Xeon).", "r²SCAN phonons and stiffness of the unstrained crystal, in VASP (32 atoms): 25,734 s on 32 vCPUs (AMD EPYC)."]}